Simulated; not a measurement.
{"what": "The passage of one F atom through monolayer 1H-MoS₂ with no defect.", "series": ["Non-metal atoms through monolayer 1H-MoS₂ with no defect (the atom changes)", "F atoms through openings in monolayer 1H-MoS₂ (the opening changes)", "F atoms through sheets with no defect (the sheet changes)"], "method": "Plane-wave PAW DFT in VASP 6.6.1, with Gaussian smearing of 0.01 eV, and a correction of the energy for the cell's dipole. Structures, and every value that names no other method, are from r²SCAN+rVV10 on Γ alone, at its own lattice constant. Structures, paths and vibrations are on quicker settings (450 eV, coarser grids and softer datasets), and the values under energies are single points at 500 eV. At each minimum and top the next lower total moment was tried too. So was the next higher, if the free guest and the empty sheet have that much, if moments were opposed, or if the gap for turning a spin was under 1.2 eV. Where a low-lying state had two or more unpaired electrons on separate atoms, one start with those opposed was tried as well. The values of HSE06+D3(BJ), rev-vdW-DF2, RPBE+D3(0) are single points at those structures, from r²SCAN+rVV10's lowest spin state and any of another total within 0.4 eV, and not their own minima or saddles. D3 is added by the library dftd3, with no three-body term. Each value under energies includes the change that r²SCAN+rVV10 gave on a shifted 2×2 k-mesh. The periodic cell is neutral, with one guest, and the sheet free-standing, with no substrate or field. Spin is collinear, with no spin–orbit coupling. Energies are static, with no zero-point or thermal terms, except where they say so.", "search": "The learned potential PET-MAD-S 1.6 proposed the structures: it dropped the atom on up to ten spots of each face (or of one, where they're alike) and put it at 16 random places in the sheet, all within 2.4 Å of the cell's middle, and relaxed 2 ways through, of which 2 had their minima relaxed in DFT. The minima and tops given here were then relaxed in r²SCAN+rVV10, with every atom free and the cell fixed, by our own optimiser. A hop's images were roughly relaxed across it, each with a spring to its proposed place, and its saddle was then converged with no spring. A saddle's order was tested only in the guest's own vibrations. The atom was also dropped on any of the usual sites that those lacked in r²SCAN+rVV10 itself, and straight over the potential's best landing if that lay within the sheet and no other drop had reached it. The path is the lowest over all those hops, which may be joined through copies by symmetry. Hops that looked far lower than the highest weren't climbed. No path was tried on which the atom stays behind in place of one of the sheet's, or carries one away, so a lower route may exist.", "lab_check": "This kind missed its only measured barrier: r²SCAN+rVV10 gives 4.2 eV for H through flat graphene, four times the 1.0 eV that one lab infers for it (Sun et al., arXiv:1912.09220), perhaps of another process. H's binding to graphene is within 3% of a value inferred from its lifetime on graphite, and Si's bond in graphene's vacancy within 4% of its imaged length. Six of seven observed sites or moments are right. The exception is H on h-BN, which is seen on B in a thin film, and here rests unbonded. Nothing is checked for the chalcogenides, or for a barrier at a defect.", "known_errors": "The search can miss a lower path or minimum. Two random cases that were searched again, harder and from another seed, gave the same within 1 meV, which is too few to say how often. The cell's size is still untested for atoms. The other functionals are at the main one's lattice constant, so part of their spread is strain. In graphene and h-BN, RPBE gains about 0.8 eV for each Å by which the sheet's bonds lengthen in all, which can be most of a low barrier, and rev-vdW-DF2 a third of that. ", "definitions": "A minimum counts if the guest has pulled none of the sheet's atoms from its place, or else only where no other was found. A landing is the lowest such one that an atom dropped from that side relaxed into, which can lie within the sheet, or any lower one on the paths at over 2.1 Å from the middle on that side, if the way from there has the same top. A barrier is the path's top over that landing, so it leaves out the energy to get away again afterwards. The binding energy is the free atom's and the empty sheet's, less that of the deepest minimum that counts, which needn't lie on the path. A height is over the sheet's middle plane, as that lies about the atom.", "empty_sheet": {"cell": "Mo27S54", "lattice_constant_A": 3.176, "faces_are_alike": true, "widest_straight_channel_radius_to_the_nuclei_A": 1.83, "cell_moment_muB": 0, "gap_between_the_cells_levels_at_Γ_eV": {"r²SCAN+rVV10": 1.78, "HSE06+D3(BJ)": 2.17}}, "free_atom_moment_muB": {"r²SCAN+rVV10": 1.0, "HSE06+D3(BJ)": 1.0, "rev-vdW-DF2": 1.0, "RPBE+D3(0)": 1.0}, "outcome": "In r²SCAN+rVV10 the top lies 1.8 eV over the free atom, so a landed atom leaves the sheet more easily than it passes, unless leaving has as high a barrier, which wasn't calculated.", "energies": {"barrier_from_above_eV": {"r²SCAN+rVV10": 3.13, "HSE06+D3(BJ)": 3.33, "rev-vdW-DF2": 3.13, "RPBE+D3(0)": 3.52}, "binding_energy_eV": {"r²SCAN+rVV10": 1.38, "HSE06+D3(BJ)": 1.13, "rev-vdW-DF2": 1.73, "RPBE+D3(0)": 1.44}, "top_over_the_free_atom_eV": {"r²SCAN+rVV10": 1.75, "HSE06+D3(BJ)": 2.2, "rev-vdW-DF2": 1.4, "RPBE+D3(0)": 2.08}, "deepest_minimum_over_half_a_molecule_of_F₂_eV": {"r²SCAN+rVV10": -0.54, "HSE06+D3(BJ)": -0.37, "rev-vdW-DF2": -0.55, "RPBE+D3(0)": -0.46}, "top_over_half_a_molecule_of_F₂_eV": {"r²SCAN+rVV10": 2.59, "HSE06+D3(BJ)": 2.96, "rev-vdW-DF2": 2.58, "RPBE+D3(0)": 3.06}}, "agreement": {"barrier_from_above": "The 4 functionals span 0.39 eV (12% of r²SCAN+rVV10's value), and agree on the sign.", "binding_energy": "The 4 functionals span 0.60 eV (43% of r²SCAN+rVV10's value), and agree on the sign.", "top_over_the_free_atom": "The 4 functionals span 0.80 eV (46% of r²SCAN+rVV10's value), and agree on the sign."}, "the_guest's_vibrations_per_cm": {"about": "Harmonic, and negative where imaginary. The sheet is held still, so the top's lowest, which is taken as the one along the path, can be real. Those under about 100, or 200 for H, are within the noise.", "at_the_landing_from_above": [94, 106, 303], "at_the_top": [-246, 364, 573]}, "what_zero_point_energy_would_add_to_the_barrier_eV": 0.03, "rates": {"about": "Passages a second of an atom at the upper landing, by harmonic transition-state theory with no tunnelling: the prefactor times exp(−barrier/kT). The prefactor has only the guest's own vibrations and zero-point energy, with the sheet held still and soft or imaginary modes taken as at least 50 cm⁻¹, so it's rough, by a factor of ten or more. It leaves out getting away on the far side, and the atom's leaving, pairing or etching the sheet by easier ways.", "at_25_C": {"log10_of_the_prefactor_per_s": 11.5, "log10_of_the_rate_per_s": {"r²SCAN+rVV10": -41.4, "HSE06+D3(BJ)": -44.8, "rev-vdW-DF2": -41.4, "RPBE+D3(0)": -48.0}, "spread_in_decades": 6.6}, "at_400_C": {"log10_of_the_prefactor_per_s": 11.6, "log10_of_the_rate_per_s": {"r²SCAN+rVV10": -11.8, "HSE06+D3(BJ)": -13.3, "rev-vdW-DF2": -11.8, "RPBE+D3(0)": -14.7}, "spread_in_decades": 2.9}}, "landing_from_above": {"height_A": 3.22, "nearest_neighbours_A": {"S": [1.82]}, "moment_in_the_guest's_paw_sphere_muB": 0.25, "guest_bader_charge_e": -0.54, "largest_move_of_a_sheet_atom_A": 0.03, "cell_moment_muB": {"r²SCAN+rVV10": 1.0, "HSE06+D3(BJ)": 1.0, "rev-vdW-DF2": 1.0, "RPBE+D3(0)": 1.0}, "gap_between_the_cells_levels_at_Γ_eV": {"r²SCAN+rVV10": 0.82, "HSE06+D3(BJ)": 1.44}}, "top_of_the_path": {"height_A": 0.97, "nearest_neighbours_A": {"Mo": [2.05, 2.1]}, "moment_in_the_guest's_paw_sphere_muB": 0.09, "guest_bader_charge_e": -0.72, "largest_move_of_a_sheet_atom_A": 0.94, "sheet_bonds_opened": ["Mo–S from 2.41 to 3.57 Å"], "cell_moment_muB": {"r²SCAN+rVV10": 1.0, "HSE06+D3(BJ)": 1.0, "rev-vdW-DF2": 1.0, "RPBE+D3(0)": 1.0}, "largest_opposed_moments_in_the_atoms'_spheres_muB": {"HSE06+D3(BJ)": [0.69, -0.42]}, "gap_between_the_cells_levels_at_Γ_eV": {"r²SCAN+rVV10": 0.45, "HSE06+D3(BJ)": 0.79}, "energy_of_deforming_the_sheet_alone_eV": 3.5}, "path": {"about": "From above to below, in r²SCAN+rVV10 on the quicker settings and the coarser mesh. Energies count from the landing from above, and the images' include the smearing's entropy. Images are only roughly relaxed, on springs, and can lie a few per cent over a saddle. Of two humps in a hop that mirror each other only one was climbed.", "steps": [{"minimum_eV": 0.0, "height_A": 3.22, "nearest_neighbours_A": {"S": [1.82]}}, {"hop": "a copy of another by symmetry", "top_eV": 2.4, "images_height_A": [3.22, 3.31, 3.29, 3.1, 2.7, 2.26, 1.84, 1.63, 1.37], "images_eV": [0.0, 0.04, 0.03, 0.15, 1.13, 1.54, 2.09, 2.4, 2.14], "images_cell_moment_muB": [1.0, 1.0, 1.0, 1.0, 1.0, 1.0, 1.0, 1.0, 1.0]}, {"minimum_eV": 2.14, "height_A": 1.37, "nearest_neighbours_A": {"Mo": [2.09, 2.14]}}, {"hop": "climbed", "top_eV": 3.14, "images_height_A": [1.37, 1.46, 1.36, 0.97, 0.69, 0.37, -0.0], "images_eV": [2.14, 2.38, 2.68, 3.14, 2.67, 1.98, 1.77], "images_cell_moment_muB": [1.0, 1.0, 1.0, 1.0, 1.0, 1.0, 1.0]}, {"minimum_eV": 1.77, "height_A": -0.0, "nearest_neighbours_A": {"Mo": [2.02, 2.02, 2.02]}}, {"hop": "a copy of another by symmetry", "top_eV": 3.14, "images_height_A": [0.0, -0.37, -0.69, -0.97, -1.36, -1.46, -1.37], "images_eV": [1.77, 1.98, 2.67, 3.14, 2.68, 2.38, 2.14], "images_cell_moment_muB": [1.0, 1.0, 1.0, 1.0, 1.0, 1.0, 1.0]}, {"minimum_eV": 2.14, "height_A": -1.37, "nearest_neighbours_A": {"Mo": [2.09, 2.14]}}, {"hop": "climbed", "top_eV": 2.4, "images_height_A": [-1.37, -1.63, -1.84, -2.26, -2.7, -3.1, -3.29, -3.31, -3.22], "images_eV": [2.14, 2.4, 2.09, 1.54, 1.13, 0.15, 0.03, 0.04, 0.0], "images_cell_moment_muB": [1.0, 1.0, 1.0, 1.0, 1.0, 1.0, 1.0, 1.0, 1.0]}, {"minimum_eV": 0.0, "height_A": -3.22, "nearest_neighbours_A": {"S": [1.82]}}]}, "structures": {"about": "Cartesian positions in Å, from r²SCAN+rVV10, of the guest and then of 24 of the sheet's atoms about its way.", "cell": [[14.29, 8.25, 0.0], [-14.29, 8.25, 0.0], [0.0, 0.0, 17.0]], "empty": ["Mo 3.17 1.83 0.00", "Mo 0.00 1.83 0.00", "S 1.59 0.92 1.56", "S 1.59 0.92 -1.56", "S 0.00 3.67 1.56", "S 0.00 3.67 -1.56", "Mo -3.18 -3.67 0.00", "S -1.59 -4.58 1.56", "S -1.59 -4.58 -1.56", "Mo 0.00 -3.67 0.00", "S 1.59 -4.58 1.56", "S 1.59 -4.58 -1.56", "Mo -1.59 -0.92 0.00", "S 0.00 -1.83 1.56", "S 0.00 -1.83 -1.56", "Mo 3.18 -3.67 0.00", "Mo 1.59 -0.92 0.00", "S 3.18 -1.83 1.56", "S 3.18 -1.83 -1.56", "S -3.18 -1.83 1.56", "S -3.18 -1.83 -1.56", "Mo -3.18 1.83 0.00", "S -1.59 0.92 1.56", "S -1.59 0.92 -1.56"], "landing_from_above": ["F 0.00 -1.09 3.22", "Mo 3.18 1.84 0.00", "Mo 0.00 1.84 0.00", "S 1.59 0.93 1.56", "S 1.59 0.92 -1.56", "S 0.00 3.67 1.56", "S 0.00 3.67 -1.56", "Mo -3.17 -3.67 0.01", "S -1.59 -4.60 1.56", "S -1.59 -4.59 -1.56", "Mo 0.00 -3.68 -0.01", "S 1.59 -4.60 1.56", "S 1.59 -4.59 -1.56", "Mo -1.59 -0.91 0.02", "S 0.00 -1.80 1.54", "S 0.00 -1.83 -1.55", "Mo 3.17 -3.67 0.01", "Mo 1.59 -0.91 0.02", "S 3.18 -1.84 1.57", "S 3.17 -1.83 -1.55", "S -3.18 -1.84 1.57", "S -3.17 -1.83 -1.55", "Mo -3.18 1.84 0.00", "S -1.60 0.93 1.56", "S -1.59 0.92 -1.56"], "top_of_the_path": ["F -0.14 -0.47 1.07", "Mo 3.21 1.85 0.07", "Mo -0.08 1.89 0.12", "S 1.73 1.00 1.73", "S 1.55 0.81 -1.32", "S -0.05 3.73 1.61", "S 0.00 3.63 -1.51", "Mo -3.17 -3.63 0.02", "S -1.62 -4.61 1.61", "S -1.54 -4.54 -1.50", "Mo 0.06 -3.75 0.15", "S 1.70 -4.73 1.60", "S 1.59 -4.58 -1.50", "Mo -1.83 -0.79 -0.05", "S 0.55 -2.39 2.09", "S 0.02 -1.84 -1.29", "Mo 3.24 -3.71 0.05", "Mo 1.73 -1.05 0.33", "S 3.42 -1.94 1.70", "S 3.15 -1.83 -1.43", "S -3.25 -1.79 1.56", "S -3.23 -1.84 -1.63", "Mo -3.29 1.94 -0.09", "S -1.88 1.10 1.56", "S -1.61 1.03 -1.56"]}, "run_times": ["r²SCAN+rVV10 relaxations of the perfect sheet's unit in VASP, at eight lattice constants (3 atoms): 1,317 s on 8 vCPUs (AMD EPYC).", "r²SCAN+rVV10 relaxation in VASP, with any trials of other spin states, 9 runs (81 to 82 atoms): 344 to 5,013 s each on 32 vCPUs (AMD EPYC, Intel Xeon).", "a search for resting places and paths, by the learned potential PET-MAD-S 1.6 (82 atoms): 1,377 s on 8 vCPUs (AMD EPYC).", "r²SCAN+rVV10 relaxation of one image across its path, in VASP, 22 runs (82 atoms): 999 to 6,504 s each on 16 vCPUs (AMD EPYC, Intel Xeon).", "r²SCAN+rVV10 search for a saddle in VASP, with the guest's vibrations and any trials of other spin states there, 3 runs (82 atoms): 3,089 to 4,711 s each on 32 vCPUs (AMD EPYC, Intel Xeon).", "single points in VASP, with any trials of other spin states, by r²SCAN+rVV10, rev-vdW-DF2, RPBE+D3(0), 3 runs (81 to 82 atoms): 3,382 to 26,729 s each on 16 vCPUs (AMD EPYC, Intel Xeon).", "single points in VASP, with any trials of other spin states, by r²SCAN+rVV10, HSE06+D3(BJ), 3 runs (81 to 82 atoms): 1,816 to 17,210 s each on 32 vCPUs (AMD EPYC, Intel Xeon).", "single points in VASP, with any trials of other spin states, by r²SCAN+rVV10 (81 atoms): 1,900 s on 16 vCPUs (AMD EPYC).", "the guest's vibrations by finite differences, in r²SCAN+rVV10, in VASP (82 atoms): 4,040 s on 16 vCPUs (Intel Xeon).", "single points in VASP, with any trials of other spin states, by r²SCAN+rVV10, rev-vdW-DF2, RPBE+D3(0), 2 runs (1 to 2 atoms): 297 to 1,004 s each on 8 vCPUs (AMD EPYC, Intel Xeon).", "single points in VASP, with any trials of other spin states, by r²SCAN+rVV10, HSE06+D3(BJ), 2 runs (1 to 2 atoms): 240 to 512 s each on 8 vCPUs (AMD EPYC, Intel Xeon).", "single points in VASP, with any trials of other spin states, by r²SCAN+rVV10 (1 atoms): 207 s on 8 vCPUs (AMD EPYC).", "r²SCAN+rVV10 relaxation in VASP, with any trials of other spin states (2 atoms): 161 s on 8 vCPUs (Intel Xeon)."]}